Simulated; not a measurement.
{"series": "Capture at the (0/-1) level of N_i in wurtzite AlN, alone and with a neighbouring defect", "what_changes": "the neighbour", "about": "These values are gathered from the members' own records, and the series may have further members that aren't given here. A pair of members is compared in the methods that have both. The methods disagree on it if two put it in opposite orders, each by more than any stated margin, and it's otherwise too close to tell if one is within that margin. Signs are counted likewise. A percentage is null where the mean size is within the margin. Agreement between methods doesn't show that they're right.", "quantities": [{"quantity": "the level above the valence band, in eV", "methods_and_checks": ["DFT, in supercells of 120 to 224 sites, with the screened hybrid HSE06, r²SCAN with 1/ε∞ of exact exchange (DD-r²SCAN), the middle-range hybrid HISS and plain r²SCAN. Each has its own band edges and its own curves, along the line between the two charges' minima. A small v is a vacancy. HSE06's levels passed their lab check, missing 55 measured ones, mostly in Si, Ge and GaN, by 0.13 eV on average (10% of the gap), while HISS's and r²SCAN's failed it. HSE06's differences within a host missed by 0.14 eV, nearly their own mean size, its only three in oxides were about 0.4 eV too shallow, and no gate oxide or silicon nitride was checked."], "members": [{"member": "N_i", "note": "Its own record has further notes.", "HSE06": 2.7, "DD-r²SCAN": 3.23, "HISS": 3.21, "r²SCAN": 2.13}, {"member": "H_i–N_i", "note": "-1 is never the stable charge. Its own record has further notes.", "HSE06": 5.45, "DD-r²SCAN": 5.87, "HISS": 6.06, "r²SCAN": 4.67}, {"member": "B_Al–N_i", "HSE06": 2.74, "DD-r²SCAN": 3.26, "r²SCAN": 2.17}, {"member": "N_i–N_i", "DD-r²SCAN": 3.8, "HISS": 3.78, "r²SCAN": 2.85}, {"member": "O_N–N_i", "note": "-1 is never the stable charge if another defect of the same atoms counts at -2. Its own record has further notes. In O_N–N_i(-1), O has left its site.", "HSE06": 3.95, "DD-r²SCAN": 4.35, "HISS": 4.53, "r²SCAN": 3.16}, {"member": "Si_Al–N_i", "note": "-1 is never the stable charge.", "DD-r²SCAN": 5.91, "HISS": 6.02, "r²SCAN": 4.74}, {"member": "Sc_Al–N_i", "HSE06": 2.59, "DD-r²SCAN": 3.1, "HISS": 3.04}, {"member": "Ga_Al–N_i", "note": "Its own record has further notes.", "HSE06": 2.66, "DD-r²SCAN": 3.2, "HISS": 3.17, "r²SCAN": 2.1}, {"member": "Ge_Al–N_i", "note": "-1 is never the stable charge.", "HSE06": 4.84, "DD-r²SCAN": 5.35, "HISS": 5.48, "r²SCAN": 4.16}, {"member": "Y_Al–N_i"}, {"member": "Zr_Al–N_i", "note": "-1 is never the stable charge. Its own record has further notes."}]}, {"quantity": "the mean of the two charges' relaxation energies, in eV"}, {"quantity": "the classical barrier to capturing an electron, in eV, where the level is in the gap and the curves give one under 2.5", "methods_and_checks": ["DFT, in supercells of 120 to 224 sites, with the screened hybrid HSE06, r²SCAN with 1/ε∞ of exact exchange (DD-r²SCAN), the middle-range hybrid HISS and plain r²SCAN. Each has its own band edges and its own curves, along the line between the two charges' minima. A small v is a vacancy. These missed their lab check: half of 16 in HSE06 were 0.12 to 2.3 eV where the measured activation energy is under 0.09, so a high one doesn't show that the real capture is slow."], "members": [{"member": "N_i", "note": "Its own record has further notes. HSE06's is not found, as the level stops moving."}, {"member": "H_i–N_i", "note": "-1 is never the stable charge. Its own record has further notes. DD-r²SCAN's rests on an extended curve."}, {"member": "B_Al–N_i"}, {"member": "N_i–N_i"}, {"member": "O_N–N_i", "note": "-1 is never the stable charge if another defect of the same atoms counts at -2. Its own record has further notes. In O_N–N_i(-1), O has left its site. HSE06's, DD-r²SCAN's, HISS's and r²SCAN's rest on an extended curve."}, {"member": "Si_Al–N_i", "note": "-1 is never the stable charge."}, {"member": "Sc_Al–N_i"}, {"member": "Ga_Al–N_i", "note": "Its own record has further notes. HSE06's is not found, as the level stops moving."}, {"member": "Ge_Al–N_i", "note": "-1 is never the stable charge.", "HSE06": 0.09, "DD-r²SCAN": 0.01, "HISS": 0.03, "r²SCAN": 0.09}, {"member": "Y_Al–N_i"}, {"member": "Zr_Al–N_i", "note": "-1 is never the stable charge. Its own record has further notes.", "DD-r²SCAN": 0.0, "HISS": 0.0}]}, {"quantity": "the classical barrier to capturing a hole, in eV, where the level is in the gap and the curves give one under 2.5", "methods_and_checks": ["DFT, in supercells of 120 to 224 sites, with the screened hybrid HSE06, r²SCAN with 1/ε∞ of exact exchange (DD-r²SCAN), the middle-range hybrid HISS and plain r²SCAN. Each has its own band edges and its own curves, along the line between the two charges' minima. A small v is a vacancy. These missed their lab check: half of 16 in HSE06 were 0.12 to 2.3 eV where the measured activation energy is under 0.09, so a high one doesn't show that the real capture is slow."], "members": [{"member": "N_i", "note": "Its own record has further notes. DD-r²SCAN's rests on an extended curve."}, {"member": "H_i–N_i", "note": "-1 is never the stable charge. Its own record has further notes. HSE06's is not found, as the level stops moving."}, {"member": "B_Al–N_i", "note": "DD-r²SCAN's, HISS's and r²SCAN's rest on an extended curve."}, {"member": "N_i–N_i"}, {"member": "O_N–N_i", "note": "-1 is never the stable charge if another defect of the same atoms counts at -2. Its own record has further notes. In O_N–N_i(-1), O has left its site."}, {"member": "Si_Al–N_i", "note": "-1 is never the stable charge. HSE06's is over 2.5."}, {"member": "Sc_Al–N_i", "note": "HSE06's, DD-r²SCAN's, HISS's and r²SCAN's rest on an extended curve."}, {"member": "Ga_Al–N_i", "note": "Its own record has further notes."}, {"member": "Ge_Al–N_i", "note": "-1 is never the stable charge. HSE06's is over 2.5."}, {"member": "Y_Al–N_i", "note": "HSE06's, DD-r²SCAN's, HISS's and r²SCAN's rest on an extended curve."}, {"member": "Zr_Al–N_i", "note": "-1 is never the stable charge. Its own record has further notes. HSE06's is over 2.5."}]}]}